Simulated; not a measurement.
{"formula": "TaTe2", "space_group": "P-3m1", "property": "relaxed structure and formation energy", "method": {"name": "r²SCAN+rVV10", "program": "dft", "known_error": "On layered crystals in our tests, it missed measured formation enthalpies by 0.08 eV per atom and volumes by 1.9% on average. Its competing phases and elements may have used any of our builds. Put on one zero, their energies agreed within 0.13 meV per atom in nine of ten, but about one magnetic run in fifty ended in another state."}, "notes": ["A learned potential took the relaxation's first steps, and DFT finished it. No distortion of lower symmetry was looked for, except any that an order of spins or orbitals brings, so the crystal may be unstable against one.", "The values with spin–orbit coupling rest on a further run, with no atom moved. All the others leave it out.", "The hull is built from a list of measured and predicted phases of these elements, in the same method. Most of those were relaxed by a learned potential and then loosely by DFT, which in a few left the potential's cell as it was.", "In our tests the cohesive energies of 22 transition metals missed by 0.4 eV per atom on average, and a compound carries its elements' errors in proportion.", "The states at the Fermi level are averaged over about 0.1 eV.", "The formation energy is relative to bcc Ta and trigonal Te."], "values": {"formation_energy_eV_per_atom": -0.389, "energy_above_hull_meV_per_atom": 39, "cohesive_energy_eV_per_atom": 4.84, "band_gap_eV": 0.0, "states_at_fermi_level_per_eV_per_atom": 0.59, "unenhanced_sommerfeld_coefficient_mJ_per_K2_per_mol_of_atoms": 1.39, "density_g_per_cm3": 8.83, "volume_Å3_per_atom": 27.33, "magnetic_order": "none", "formation_energy_with_spin_orbit_eV_per_atom": -0.383, "band_gap_with_spin_orbit_eV": 0.0, "states_at_fermi_level_with_spin_orbit_per_eV_per_atom": 0.6, "dimensions_of_bonding": 2, "is_polar": false, "nearest_neighbours_Å": {"Ta–Te": 2.79}, "neighbours": {"Ta": "6 Te at 2.79 Å [TaTe₆ octahedron, angles 83 to 97°]", "Te": "3 Ta at 2.79 Å"}, "shortest_distances_of_other_pairs_Å": {"Ta–Ta": 3.7}, "lowest_mixture_of_other_formulas": [{"formula": "Ta2Te3", "space_group": "C2/m", "share_of_atoms": 0.556, "formation_energy_eV_per_atom": -0.417, "structure_is_from": "the Materials Project"}, {"formula": "TaTe3", "space_group": "P2_1/m", "share_of_atoms": 0.444, "formation_energy_eV_per_atom": -0.345, "structure_is_by_analogy": true}], "energy_above_that_mixture_meV_per_atom": -4}, "measured": ["Measured on TaTe2 (C2/m): band gap 0 eV (metallic, no gap).", "Measured on TaTe2 (C2/m): density 9.4 g/cm³.", "Measured on TaTe2 (C2/m): volume 26.32 Å³/atom (diffraction)."], "structure": {"cell": {"a": 3.701, "c": 6.912}, "sites": [["Ta", "1a", 0, 0, 0], ["Te", "2d", "1/3", "2/3", 0.2597]], "relaxed_in": "r²SCAN+rVV10", "before_relaxation": {"source": "a calculated one from the Alexandria database", "space_group": "P-3m1", "cell": {"a": 3.693, "c": 7.221}, "sites": [["Ta", "1a", 0, 0, 0], ["Te", "2d", "1/3", "2/3", 0.2535]]}}, "notes_on_the_results": {"notes": ["Through its 6 Te, Ta shares edges with 6 Ta.", "The strongest bonds, judged by their lengths, form layers, and the shortest contact between those is Te–Te at 3.95 Å.", "The crystal lies 39 meV per atom above another structure of this formula, one from the Materials Project in space group C2/m. That structure has a formation energy of −0.428 eV per atom and 26.8 Å³ per atom, and is listed with 27 atoms in its primitive cell. On its own mesh of k-points, that structure's gap is zero in r²SCAN+rVV10.", "No lower state came from starting with parallel or opposed spins. The first, coarse run had moments, which died in the relaxation."]}, "run_times": {"relaxation_and_ground_state": ["The learned potential PET-MAD, first guess at the structure, which DFT may not use (3 atoms): 11 s on 4 vCPUs (AMD EPYC).", "r²SCAN+rVV10 single point, 8 runs: from 5 s (3 atoms, 576 k-points, light settings) to 12 s (6 atoms, 225 k-points, spin-polarised, light settings) on 4 vCPUs (AMD EPYC), summing to 61 s.", "r²SCAN+rVV10 single point, 2 runs (6 atoms, spin-polarised, light settings): 6 s (250 k-points) and 7 s (288 k-points) on 16 vCPUs (AMD EPYC).", "r²SCAN+rVV10 relaxation, 3 runs (3 atoms): from 9 s (576 k-points, spin-polarised, 7 steps) to 16 s (3,087 k-points, 6 steps) on 16 vCPUs (AMD EPYC), summing to 36 s.", "r²SCAN+rVV10 single point with band energies (3 atoms, 648 k-points, bands at 296 k-points): 9 s on 4 vCPUs (AMD EPYC).", "r²SCAN+rVV10 single point with density of states (3 atoms, 1,944 k-points): 19 s on 4 vCPUs (AMD EPYC).", "r²SCAN+rVV10+SOC single point with density of states (3 atoms, 1,944 k-points): 14 s on 16 vCPUs (AMD EPYC).", "Together these used 23 vCPU-minutes."]}}